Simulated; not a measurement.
{"formula": "Pd4In3Ga", "space_group": "R3", "property": "orbital make-up of the electronic states", "method": {"name": "r²SCAN, with Löwdin's projections of the states", "program": "our DFT code", "known_error": "In our tests on 61 crystals, our DFT code and VASP agreed within 0.05 eV on a centre and 1 point on a share nine times in ten, but another choice of orbitals often changes a share by 10 to 60% of itself, and typically moves a centre by 0.1 eV, or by 0.3 for an early metal's d and 0.7 for a metal's p."}, "notes": ["Our DFT code projects the states on free atoms' orbitals, made orthogonal by Löwdin's method, and our own script averages over energy, so counts and shares are approximate.", "A shell's centre is the mean energy of the middle 80% of its filled states, over all its element's atoms, and its marks are the means around their 10% and 90% points. Its count includes its share of the bonds, so a formally empty shell has one too.", "Energies are from the Fermi level, and states are counted down to −12 eV, or −17 for In 5s, In 5p, Ga 4s and Ga 4p. A shell may have gaps between its marks, so its centre is a mean and needn't be a level. Weight in a distant band can pull a mark far out, and the centre too.", "Densities of states are of both spins, and are converged to about 5%, except beside narrow peaks and in dips. Those at the Fermi level are averaged over about 0.1 eV, so beside a steep edge they take in its tail.", "The rest of the states lies in shells that aren't named, such as most elements' outer s, or in no orbital, as between the atoms. Most metals' empty p shells aren't projected on, so their neighbours' counts and shares take in part of that weight.", "These states are calculated without spin–orbit coupling, which would split In 5p."], "values": {"filled_shells": {"Pd 4d": {"electrons_per_atom": 9.3, "centre_eV": -3.13, "lower_mark_eV": -4.7, "upper_mark_eV": -1.8}, "In 5s": {"electrons_per_atom": 1.0, "centre_eV": -6.08, "lower_mark_eV": -8.8, "upper_mark_eV": -1.2}, "In 5p": {"electrons_per_atom": 2.0, "centre_eV": -3.65, "lower_mark_eV": -7.6, "upper_mark_eV": -0.6}, "Ga 4s": {"electrons_per_atom": 1.2, "centre_eV": -6.42, "lower_mark_eV": -8.9, "upper_mark_eV": -1.2}, "Ga 4p": {"electrons_per_atom": 2.1, "centre_eV": -3.47, "lower_mark_eV": -7.2, "upper_mark_eV": -0.5}}, "states_at_the_fermi_level_per_eV_per_atom": 0.3, "mean_states_per_eV_per_atom_in_ranges_from_the_fermi_level": {"−1.5 to 0 eV": 0.42, "−0.3 to 0 eV": 0.4, "0 to 0.3 eV": 0.21, "0 to 1.5 eV": 0.23}, "shares_at_the_fermi_level_percent": {"In 5p": 35, "Pd 4d": 30, "Ga 4p": 13, "In 5s": 11, "Ga 4s": 4, "the rest": 8}, "states_at_the_fermi_level_per_eV_per_atom_of_its_element": {"Pd 4d": 0.18, "In 5s": 0.088, "In 5p": 0.28, "Ga 4s": 0.089, "Ga 4p": 0.31}}, "structure": {"cell": {"a": 7.388, "c": 8.709}, "sites": [["Pd", "3a", 0, 0, 0], ["Pd", "9b", 0.0318, 0.7731, 0.4944], ["In", "9b", 0.1095, 0.3969, 0.9155], ["Ga", "3a", 0, 0, 0.7078]], "relaxed_in": "r²SCAN", "starting_structure": "a calculated one from the Open Quantum Materials Database"}, "ground_state": {"method": "r²SCAN", "program": "our DFT code", "energy_above_hull_meV_per_atom": 20, "magnetic_order": "none"}, "notes_on_the_results": {"notes": ["Within 1.5 eV of the Fermi level the density of states, per eV and atom and averaged over about 0.1 eV, is highest (0.50) at −1.25 eV. Within 1.5 eV of the Fermi level it is lowest (0.13) at +0.50 eV."]}, "run_times": {"this_property": ["Our DFT code, r²SCAN single point with density of states (8 atoms, 7×7×7 k-mesh, 13×13×13 k-mesh for the density of states): 26 s on 16 vCPUs (AMD EPYC)."]}}